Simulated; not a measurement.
{"title": "Ligand's removal by a hydrogen atom, on α-cristobalite SiO₂(101) with 4.9 single silanols per nm²: first SiI₄ binds at O–H and loses I as HI; and in this step an H atom takes the grafted group's I, as HI", "sort": "ligand's removal by a hydrogen atom", "process": "Steps of this sort occur in a plasma's half-cycle of atomic layer deposition. These molecules and this surface are one of many combinations that were calculated for comparison, and need not be a working process.", "equation": "O–SiI₃* + H → O–SiI₂* + HI", "notation": "A star marks what is bound to the surface. The atoms before a grafted atom count the surface's hydrogens that its ligands have taken, and it may be bonded to more.", "surface": "α-cristobalite SiO₂(101) with 4.9 single silanols per nm², carrying the product of O–H* + SiI₄ → O–SiI₃* + HI. Its Si atom is bonded to one O of the face's own", "molecules": ["SiI₄, silicon tetraiodide", "H, hydrogen atom", "HI, hydrogen iodide"], "series": [{"series": "on α-cristobalite SiO₂(101) with 4.9 single silanols per nm²: first MI₄ binds at O–H and loses I as HI; and in this step an H atom takes the grafted group's I, as HI", "what_changes": "the central atom M", "here": "Si"}, {"series": "on α-cristobalite SiO₂(101) with 4.9 single silanols per nm²: first SiL₄ binds at O–H and loses L as HL; and in this step an H atom takes the grafted group's L, as HL", "what_changes": "the ligand L", "here": "I"}, {"series": "on α-cristobalite SiO₂(101) with 4.9 single silanols per nm²: first a precursor of Si binds at O–H and loses I as HI; and in this step an H atom takes the grafted group's I, as HI", "what_changes": "the rest of the precursor", "here": "SiI₄"}], "method": {"slab": "The slab was cut from the bulk crystal, with two sheets of tetrahedra. Its lowest layers are held at the bulk's places, and their cut bonds are capped with H. Its top was annealed with the learned potential PET-MAD-S 1.6, and r²SCAN+rVV10 then chose among several forms. The cell has r²SCAN+rVV10's own lattice constants. For this record DFT relaxed all but the 40 held atoms of the slab's 115 (Si₃₃H₁₅O₆₄I₃), in a periodic cell of 12.86 by 12.86 Å at 99° (1.63 nm²) that is 25 Å high. Any DFT that went into making the slab beforehand, as for its lattice constants, was done in our DFT code, another plane-wave PAW code.", "dft": "Plane-wave PAW DFT in VASP 6.6.1, with a cutoff of 500 eV, the Γ point alone, Gaussian smearing of 0.01 eV and a dipole correction. Each gas is one molecule in a box, at the same cutoff. The PAW datasets are VASP's H_GW, I, O_GW_new and Si, whose projectors are applied in real space on slabs. Structures were converged on r²SCAN+rVV10's own forces, to 0.03 eV/Å unless a doubt says otherwise, by our optimiser, in which a learned potential only chooses the next point. Each energy is then a single point from a fresh start, with its total moment held at a whole number. Where a closed shell on a slab had orbitals that polarise easily, or a narrow gap, a start with opposed moments was tried too, and a triplet if that won, if the gap was narrow or, in r²SCAN+rVV10, if one atom had filled and empty levels close together. A molecule with a small gap was tried at other total moments. Other methods began from r²SCAN+rVV10's moments, and on a slab kept an open shell's total. The lowest state is given, and that search can miss a lower one. The values in HSE06-D3(BJ), rev-vdW-DF2 and RPBE are such single points on r²SCAN+rVV10's structures, and not those methods' own minima or saddles. RPBE has no dispersion term, so can put a state that dispersion binds, as it does a large adsorbed molecule, far too high. Short launches in RPBE start each run, seed its spins, and print the charges of r²SCAN+rVV10's orbitals, which they then hold still. Their energies and forces, of which VASP can warn, aren't used.", "search": "The radical was set down by rule at the 2 most open sites, and the path was sought in DFT from there, with no wider search. Another path, or another reaction altogether, may exist.", "clusters": "A value “on a cluster” is the slab's in HSE06-D3(BJ), plus the named method's less HSE06-D3(BJ)'s on H2I3OSi, which is cut from each structure around the reacting atoms, with H on its 1 cut bonds. A gas is its own cluster. Those runs are PySCF's, all-electron and scalar-relativistic (X2C), with density fitting and no counterpoise correction. The functionals are in x2c-TZVPPall with added diffuse functions, and the VV10 and rVV10 terms are evaluated on densities that were converged without them. CCSD(T) is on restricted Hartree–Fock orbitals in x2c-TZVPPall, with a frozen core, and without the empty natural orbitals that MP2 and HSE06 hardly fill. MP2 adds those orbitals and the step to x2c-QZVPPall with diffuse functions, without extrapolating. Whatever the cluster leaves out, such as most of a molecule's binding by dispersion, stays the hybrid's. As a test of the cut, the change from r²SCAN+rVV10 to HSE06-D3(BJ) in the reaction energy differs by 0.03 eV between cluster and slab, or 21% of that value. In six other cases, ωB97M-V's values on a cluster lay a mean 0.07 eV (6%) from its values on the whole slab in our DFT code, mostly binding more, and 0.19 eV (25%) for one adsorption.", "zero_point_terms": "They are harmonic, from the vibrations of 6 atoms at and around the reacting bonds, with all the others held. Each is for r²SCAN+rVV10's own states, and needn't suit a method whose value is between others. DFT's are from central differences of 0.03 Å, which soften the turning of an X–H, so that a free H₂'s or HF's reads up to about 200i cm⁻¹. "}, "known_errors": ["This sort of step hasn't been checked against measurements. Where 17 of our saddles' energies from the gas were set against experiments, mostly for small molecules on silicon and metals, r²SCAN+rVV10 was off by 0.38 eV on average (70% of their mean size), and too low in 16. On the same structures the error was 0.30 eV (55%) in rev-vdW-DF2, 0.28 eV (51%) in RPBE. These checks, and any counts of repeated searches, are from calculations in our DFT code, another code. On our DFT code's structures for 81 cases, VASP's barriers and energies differed from that code's by a mean 0.016 eV in r²SCAN+rVV10 (1.4% of their mean size), by 0.009 eV or less in HSE06-D3(BJ) and RPBE (under 1%), and by 0.031 eV in rev-vdW-DF2 (3%). In the 38 quickest of 64 cases that were repeated whole, r²SCAN+rVV10's values differed by a median 0.013 eV (1%). But three of those searches ended with another path or site, and had values up to fourfold, or 1.5 eV, apart.", "In our DFT code, a finer k-mesh moved barriers and reaction energies by under 0.01 eV on average (under 1%), and by 0.17 eV at most.", "Energies are electronic ones, extrapolated to no smearing, with no zero-point, thermal or entropy terms and no spin–orbit coupling. They hold for this slab and coverage, and the slab's size wasn't varied for this case."], "reacting_bonds": {"site_and_mechanism": "at the ligand's I", "bonds_to_form": ["H116–I114"], "bonds_to_break": ["Si112–I114"]}, "outcome": "No barrier was found along this path. DFT followed it downhill to the reacted state. It starts 0.05 eV below the reactants apart, with the gas's nearest atom 3.0 Å from one of the surface's. The path's largest rise is from the path's end to the products apart.", "values": [{"quantity": "barrier from the path's start to its end", "definition": "No saddle was found, in r²SCAN+rVV10. The other methods didn't test that.", "eV": {"r²SCAN+rVV10": 0.0}}, {"quantity": "largest rise", "definition": "Each method's own largest rise from one state to a later one, between the reactants and the products, among the states that it calculated. In r²SCAN+rVV10 it's from the path's end to the products apart.", "eV": {"r²SCAN+rVV10": 0.37, "CCSD(T) on a cluster": 0.4, "HSE06-D3(BJ)": 0.45, "rev-vdW-DF2": 0.36, "RPBE": 0.0, "ωB97M-V on a cluster": 0.42}, "agreement": "The slab's 3 methods with dispersion span 0.09 eV, or 24% of r²SCAN+rVV10's value.", "zero_point_term_to_add_eV": {"r²SCAN+rVV10": -0.03}}, {"quantity": "reaction energy", "definition": "The energy of the products apart less that of the reactants apart. It's negative where the step releases energy. The surface after was relaxed from this path's end, and may not be in its lowest form.", "eV": {"r²SCAN+rVV10": -0.14, "CCSD(T) on a cluster": -0.03, "HSE06-D3(BJ)": -0.01, "rev-vdW-DF2": -0.28, "RPBE": -0.61, "ωB97M-V on a cluster": -0.02}, "agreement": "The slab's 3 methods with dispersion agree on the sign, and span 0.27 eV, or 193% of r²SCAN+rVV10's value. RPBE, without dispersion, has the same sign as r²SCAN+rVV10.", "zero_point_term_to_add_eV": {"r²SCAN+rVV10": 0.11}}, {"quantity": "reaction energy before anything leaves", "definition": "The energy of the path's end less that of the reactants apart.", "eV": {"r²SCAN+rVV10": -0.51, "CCSD(T) on a cluster": -0.44, "HSE06-D3(BJ)": -0.46, "rev-vdW-DF2": -0.64, "RPBE": -0.58, "ωB97M-V on a cluster": -0.44}, "agreement": "The slab's 3 methods with dispersion agree on the sign, and span 0.18 eV, or 35% of r²SCAN+rVV10's value. RPBE, without dispersion, has the same sign as r²SCAN+rVV10.", "zero_point_term_to_add_eV": {"r²SCAN+rVV10": 0.14}}, {"quantity": "desorption energy of what leaves", "definition": "The energy of the products apart less that of the path's end. It includes the surface's relaxation afterwards, and no barrier to it was searched for.", "eV": {"r²SCAN+rVV10": 0.37, "CCSD(T) on a cluster": 0.4, "HSE06-D3(BJ)": 0.45, "rev-vdW-DF2": 0.36, "RPBE": -0.03, "ωB97M-V on a cluster": 0.42}, "agreement": "The slab's 3 methods with dispersion agree on the sign, and span 0.09 eV, or 24% of r²SCAN+rVV10's value.", "zero_point_term_to_add_eV": {"r²SCAN+rVV10": -0.03}}], "notes": ["A separate search over sites and conformers found no product of this equation alone that lies more than 0.05 eV below this path's.", "HSE06-D3(BJ)'s exact exchange is on VASP's coarser grid (PRECFOCK = Fast). "], "states": {"about": "All of these are r²SCAN+rVV10's, unless a key names another method. An atom's number is its place in the cell, and a bonded neighbour is any atom within about 1.3 times the sum of the covalent radii, which at a saddle can be a mere contact. Energies count from the surface before the step, with any arriving gas far away. Stiff vibrations are the harmonic ones above 1300 cm⁻¹, of the atoms around the reacting bonds alone. An atom's moment is that within its Voronoi cell. A slab's gap and edges are those of the whole thin slab at its k-points, surface states and underside included, so they aren't the material's own. Where a molecule has no bound empty level, its LUMO is a state of its box. The dipole is the whole cell's, and is positive where its positive end is on top. Bader's charges are from VASP's smooth valence density, in basins that critic2 found, and in tests lay up to 0.23 e from those of our DFT code (about 6% of Si's, and 10% of H's). ", "in_order": [{"state": "the surface before the step", "is": "a minimum", "lengths_Å": {"Si112–I114": 2.45}, "bonded_neighbours_Å": {"Si112": "O98 1.61, I115 2.43, I113 2.43, I114 2.45", "I114": "Si112 2.45"}, "bader_charges_e": {"Si112": 2.34, "I114": -0.49}, "gap_eV": {"r²SCAN+rVV10": 4.09, "HSE06-D3(BJ)": 4.74}, "band_edges_from_the_vacuum_eV": {"r²SCAN+rVV10": {"highest_filled": -6.91, "lowest_empty": -2.83}, "HSE06-D3(BJ)": {"highest_filled": -7.37, "lowest_empty": -2.63}}, "dipole_e_Å": -0.05}, {"state": "the arriving gas", "is": "an atom of H", "bonded_neighbours_Å": {"H116": "none"}, "bader_charges_e": {"H116": 0.0}, "moments_muB": {"molecule": 1.0, "H116": 1.0}}, {"state": "the path's start", "is": "no minimum, but the point from which DFT's free relaxation began, as a rule placed it", "energy_eV": -0.05, "lengths_Å": {"H116–I114": 3.02, "Si112–I114": 2.45}}, {"state": "the path's end", "is": "a minimum", "energy_eV": -0.51, "lengths_Å": {"H116–I114": 1.62, "Si112–I114": 4.34}, "stiff_vibrations_per_cm": [2315], "bonded_neighbours_Å": {"Si112": "O98 1.61, I115 2.46, I113 2.48", "I114": "H116 1.62", "H116": "I114 1.62"}, "bader_charges_e": {"Si112": 1.78, "I114": 0.08, "H116": -0.04}, "moments_muB": {"cell": 1.0, "Si112": 0.56, "I115": 0.17, "I113": 0.16}, "gap_eV": {"r²SCAN+rVV10": 1.88, "HSE06-D3(BJ)": 2.29}, "dipole_e_Å": 0.0}, {"state": "the surface after the step", "is": "a minimum", "bonded_neighbours_Å": {"Si112": "O98 1.61, I115 2.46, I113 2.48"}, "bader_charges_e": {"Si112": 1.77}, "moments_muB": {"cell": 1.0, "Si112": 0.58, "I113": 0.17, "I115": 0.16}, "gap_eV": {"r²SCAN+rVV10": 1.93, "HSE06-D3(BJ)": 2.33}, "band_edges_from_the_vacuum_eV": {"r²SCAN+rVV10": {"highest_filled": -5.96, "lowest_empty": -4.03}, "HSE06-D3(BJ)": {"highest_filled": -6.31, "lowest_empty": -3.98}}, "dipole_e_Å": -0.02}, {"state": "the leaving gas", "is": "a molecule of HI", "lengths_Å": {"H116–I114": 1.61}, "stiff_vibrations_per_cm": [2344], "bonded_neighbours_Å": {"I114": "H116 1.61", "H116": "I114 1.61"}, "bader_charges_e": {"I114": 0.04, "H116": -0.04}, "homo_lumo_gap_eV": {"r²SCAN+rVV10": 5.61, "HSE06-D3(BJ)": 6.19}}]}, "structures": {"about": "Positions in Å of the reacting groups and the atoms that hold them, with the vacuum along +z. The slab is periodic in its plane, so two bonded atoms may be printed a cell apart. The minima and saddles are r²SCAN+rVV10's.", "the path's start": "O98 1.34 11.24 13.86; Si112 1.19 10.97 15.44; I113 -1.17 11.13 16.02; I114 2.45 12.71 16.63; I115 2.08 8.79 16.01; H116 3.98 14.81 18.17", "the path's end": "O98 1.27 11.31 13.76; Si112 1.36 11.54 15.35; I113 -0.95 11.90 16.20; I114 4.48 14.51 15.86; I115 2.38 9.55 16.38; H116 4.34 16.09 16.18"}, "run_times": ["search for the lowest product with the learned potential PET-MAD and D3(BJ), 2 runs (116 to 117 atoms): 339 to 469 s each on 16 vCPUs (AMD EPYC).", "first guesses at the step's saddles with the learned potential PET-MAD and D3(BJ) (117 atoms): 433 s on 16 vCPUs (AMD EPYC).", "relaxations with a learned potential, and not DFT (115 atoms): 25 s on one shared H100.", "checks of the proposed structures with the learned potential PET-MAD and D3(BJ) (117 atoms): 47 s on 8 vCPUs (AMD EPYC).", "single points of a molecule or a capped cluster in HSE06-D3(BJ), ωB97M-V, r²SCAN+rVV10, in a triple-zeta basis, in PySCF, 5 runs (1 to 7 atoms): 4 to 217 s each on 8 vCPUs (AMD EPYC, Intel Xeon).", "CCSD(T) of a molecule or a capped cluster in a triple-zeta basis, with MP2 in a quadruple-zeta one, in PySCF, 3 runs (5 to 7 atoms): 207 to 1,176 s each on 16 vCPUs (AMD EPYC, Intel Xeon).", "CCSD(T) of a molecule or a capped cluster in a triple-zeta basis, with MP2 in a quadruple-zeta one, in PySCF, 2 runs (1 to 2 atoms): 3 to 10 s each on 8 vCPUs (Intel Xeon)."]}